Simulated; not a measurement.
{"formula": "SrCu2GaF8", "space_group": "P-1", "property": "magnetic moments under pressure", "method": {"name": "r²SCAN, from cells of slightly less and more volume with the shape and atoms relaxed, at 0 K", "program": "dft", "known_error": "In our tests of r²SCAN on three strongly magnetic metals, the net moment's fall with pressure was within 12% of the measured one in two of them, but three times too small in YFe₂, and in 29 crystals whose d ln m/d ln V was 1 or more, another meta-GGA found no magnetic order in half, and typically differed by a factor of two in the rest."}, "notes": ["The remaining notes are on the crystal's structure and ground state.", "Without a U, r²SCAN can turn an insulating oxide or halide with moments into a metal.", "r²SCAN can give a metal moments that are too large, or that the real one lacks, and can choose the wrong order."], "caution": "Some of these results are doubtful; see the notes after them.", "values": {"log_moment_slope_with_log_volume": null, "hydrostatic_bulk_modulus_GPa": null}, "structure": {"cell": {"a": 4.591, "b": 5.017, "c": 7.035, "alpha": 81.5, "beta": 87.57, "gamma": 86.9}, "sites": [["Sr", "1a", 0, 0, 0], ["Cu", "2i", 0.473, 0.484, 0.2656], ["Ga", "1b", 0, 0, 0.5], ["F", "2i", 0.162, 0.7767, 0.7188], ["F", "2i", 0.1727, 0.7905, 0.3173], ["F", "2i", 0.31, 0.2363, 0.4773], ["F", "2i", 0.4098, 0.2767, 0.9599]], "relaxed_in": "r²SCAN", "starting_structure": "a calculated one from the Alexandria database"}, "ground_state": {"method": "r²SCAN", "program": "dft", "energy_above_hull_meV_per_atom": 103, "magnetic_order": "ferromagnetic", "kind_of_order_is_decided_in_this_method": false}, "notes_on_the_results": {"notes": ["Under pressure the cell's shape doesn't follow smoothly, so the numbers that follow may be far off, and don't count as results. With 2% less and more volume (steps of 0.02 in ln V), and the shape and atoms relaxed, in the same magnetic order, the pressure changes by +0.89 and −0.76 GPa, which is a bulk modulus of 41.1 GPa. Each 1% of volume changes a by 0.74%, b by 0.28% and c by 0.06%, and the angles too. The integral of the spin density's size, which is 0.09 μB per atom, changes by −0.01% when squeezed and by −0.01% when stretched, so d ln m/d ln V is 0.00. The net moment doesn't change.", "The remaining notes are on the crystal's structure and ground state.", "The magnetic order is undecided, since the lowest states are too close to rank with confidence.", "The ground state's Fermi level lies about 0.2 eV above a gap of about 1.0 eV, with 1 electron between them for every 12 atoms, and about 0.2 eV below a gap of about 1.4 eV, with 1 hole between them for every 12 atoms."]}, "run_times": {"this_property": ["r²SCAN relaxation in a fixed cell, 11 runs (12 atoms, 594 k-points, spin-polarised): from 64 s (2 steps) to 87 s (5 steps) on 16 vCPUs, summing to 14 min."]}}